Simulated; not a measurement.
{"formula": "Ba6P3S", "space_group": "P2_1/c", "property": "relaxed structure and formation energy", "method": {"name": "r²SCAN+rVV10", "program": "dft", "known_error": "On compounds with a large volume per atom in our tests, it missed measured formation enthalpies by 0.06 eV per atom and volumes by 1.7% on average. Its competing phases and elements may have used any of our builds. Put on one zero, their energies agreed within 0.13 meV per atom in nine of ten, but about one magnetic run in fifty ended in another state."}, "notes": ["A learned potential took the relaxation's first steps, and DFT finished it. No distortion of lower symmetry was looked for, except any that an order of spins or orbitals brings, so the crystal may be unstable against one.", "The hull is built from a list of measured and predicted phases of these elements, in the same method. Most of those were relaxed by a learned potential and then loosely by DFT, which in a few left the potential's cell as it was.", "The states at the Fermi level are averaged over about 0.1 eV.", "A label such as Ba1 counts that element's sites, in the structure's order.", "The formation energy is relative to bcc Ba, black P (measured enthalpies usually start from red P or else from white P, which lies higher) and orthorhombic S₈.", "Our list of phases has no other structure of this formula, so none was compared.", "r²SCAN+rVV10 can give a metal moments that are too large, or that the real one lacks, and can choose the wrong order."], "caution": "Some of these results are doubtful; see the notes after them.", "values": {"formation_energy_eV_per_atom": -1.352, "energy_above_hull_meV_per_atom": 108, "cohesive_energy_eV_per_atom": 4.06, "band_gap_eV": 0.0, "states_at_fermi_level_per_eV_per_atom": 0.3, "unenhanced_sommerfeld_coefficient_mJ_per_K2_per_mol_of_atoms": 0.71, "density_g_per_cm3": 4.2, "volume_Å3_per_atom": 37.52, "magnetic_order": "ferromagnetic", "kind_of_order_is_decided_in_this_method": false, "net_moment_μB_per_formula_unit": 0.99, "dimensions_of_bonding": 3, "is_polar": false, "nearest_neighbours_Å": {"Ba–S": 3.06, "Ba–P": 3.08}, "neighbours": {"Ba1": "3 P (1 at 3.14, 1 at 3.29 and 1 at 3.30 Å) and 1 S at 3.19 Å [BaP₃S, with angles of 87 to 144°]", "Ba2": "1 S at 3.06 Å and 3 P (1 at 3.15, 1 at 3.28 and 1 at 3.35 Å) [BaSP₃, with angles of 88 to 135°]", "Ba3": "3 P (1 at 3.08, 1 at 3.26 and 1 at 3.38 Å) and 1 S at 3.15 Å [BaP₃S, with angles of 88 to 134°]", "P1": "6 Ba (2 at 3.08, 2 at 3.14 and 2 at 3.15 Å)", "P2": "6 Ba at 3.26 to 3.38 Å", "S": "6 Ba (2 at 3.06, 2 at 3.15 and 2 at 3.19 Å)"}, "shortest_distances_of_other_pairs_Å": {"Ba–Ba": 3.87}, "lowest_mixture_of_other_formulas": [{"formula": "Ba4P2S", "space_group": "I-42d", "share_of_atoms": 0.7, "formation_energy_eV_per_atom": -1.633, "structure_is_from": "our own calculations"}, {"formula": "Ba5P3", "space_group": "P6_3/mcm", "share_of_atoms": 0.267, "formation_energy_eV_per_atom": -1.191, "structure_is_by_analogy": true}, {"formula": "Ba", "share_of_atoms": 0.033}], "energy_above_that_mixture_meV_per_atom": 108}, "structure": {"cell": {"a": 7.668, "b": 8.525, "c": 13.674, "beta": 122.91}, "sites": [["Ba", "4e", 0.0908, 0.0632, 0.2499], ["Ba", "4e", 0.264, 0.6895, 0.0828], ["Ba", "4e", 0.4011, 0.1852, 0.0803], ["P", "2a", 0, 0, 0], ["P", "4e", 0.3022, 0.0994, 0.7521], ["S", "2d", 0.5, 0, 0.5]], "relaxed_in": "r²SCAN+rVV10", "before_relaxation": {"source": "a calculated one from the Alexandria database", "space_group": "P2_1/c", "cell": {"a": 7.732, "b": 8.547, "c": 13.997, "beta": 122.72}, "sites": [["Ba", "4e", 0.091, 0.063, 0.2483], ["Ba", "4e", 0.268, 0.691, 0.0841], ["Ba", "4e", 0.4003, 0.1871, 0.0829], ["P", "2a", 0, 0, 0], ["P", "4e", 0.3021, 0.0977, 0.7511], ["S", "2d", 0.5, 0, 0.5]]}}, "notes_on_the_results": {"notes": ["Through its 3 P and 1 S, Ba1 shares edges with 2 Ba, and corners with 16 Ba (Ba–S/P–Ba 86 to 180°). Through their 3 P and 1 S, Ba2 and Ba3 each share edges with 4 Ba, and corners with 12 Ba (Ba–S/P–Ba 87 to 180°).", "The magnetic order is undecided, since a rougher run with opposed spins, which are slight within the atomic spheres, ended near or below parallel spins and wasn't followed up."]}, "run_times": {"relaxation_and_ground_state": ["The learned potential PET-MAD, first guess at the structure, which DFT may not use (20 atoms): 14 s on 4 vCPUs (Intel Xeon).", "r²SCAN+rVV10 single point, 10 runs: from 8 s (20 atoms, 18 k-points, spin-polarised) to 45 s (20 atoms, 54 k-points, spin-polarised, light settings) on 16 vCPUs (AMD EPYC), summing to 3.2 min.", "r²SCAN+rVV10 relaxation, 4 runs (20 atoms): from 15 s (120 k-points, 2 steps) to 82 s (120 k-points, spin-polarised, 2 steps) on 16 vCPUs, summing to 3.1 min.", "r²SCAN+rVV10 single point with band energies, 3 runs (20 atoms, 120 k-points, spin-polarised): from 28 s (bands at 11 k-points) to 68 s (bands at 126 k-points) on 16 vCPUs (AMD EPYC), summing to 2.4 min.", "Together these used 2.3 vCPU-hours."]}}